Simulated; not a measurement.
{"step": "CHCHCHCC* → CHCHCH* + C2*", "face": "θ-CuAl₂(001)", "about": "Part of a network of reactions for the thermal atomic layer deposition of CuAl2 on itself. The slab was cut from the crystal at rev-vdW-DF2's lattice (a = 6.044, c = 4.870 Å), and is 7.1 Å thick, with its lowest 55% of atoms held and Al outermost. In rev-vdW-DF2 it had the lowest surface energy of 29 endings of 9 low-index faces that aren't polar, each in its smallest cell, at chemical potentials midway between those of the film's equilibria with its two neighbouring solids. In rev-vdW-DF2's tests of this slab with Cl, CO and an adatom, a finer k-mesh than the energies' moved an energy of adsorption by up to 0.07 eV (5.8%), a wider cell (where the site was the same) by 0.02 eV (1.8%), and more held layers by 0.10 eV (8.0%), where the percentages are of those energies' mean size. The film is taken to be this form of the crystal, though it may grow in another, or be amorphous.", "method": "Plane-wave PAW DFT in our DFT code. rev-vdW-DF2 made the structures and vibrations, from starts that learned potentials proposed, and r²SCAN+rVV10, optB88-vdW and RPBE are single points on those structures. optB88-vdW is close kin to rev-vdW-DF2, so their agreement shows little, and RPBE has no dispersion, so it binds large fragments too weakly. A star marks what is adsorbed. Each fragment is alone in its cell on a clean face, where a film that grows is crowded and rough. Energies are electronic, with no zero-point energy unless they say so. The slab is Al64Cu24, with its lowest 48 atoms held, in a cell of 1.46 nm² by 25 Å, with a dipole correction. Its k-mesh is 3×3 for structures and 3×3 for energies, which are extrapolated from a Gaussian smearing of 0.2 eV. Each energy had a search for lower electronic states. rev-vdW-DF2's also tested for a magnet, and the other methods have spin only where it found one. Wavenumbers are with the slab held still, so by the reduced mass the stretch of a bond to one of its atoms is too low, by up to about half where that atom is much the lighter. Reactants and products are each at their lowest found, and apart, from runs that aren't among those timed here. Atoms count as bonded within 1.22 times the sum of their covalent radii plus 0.1 Å, and hollows of different stacking aren't told apart.", "search": "The learned potential PET-MAD began 18 scans and 40 guesses with the bonds half made, and refined the lowest, which it also tried at 24 other places. Another learned potential climbed from 32 copies of the lowest tops. DFT tried 2 of the lowest paths, and a lower one may exist. Moves between sites and conformers are taken to be faster than the step. One calculator jumped between all these structures, which is the likely cause of any warning on its trajectory's energy.", "known_errors": ["Against 15 barriers of small molecules on Ru, Rh, Ir and NiAl, derived from measurements (three are those of functionals that match molecular beams, one of them RPBE), the mean absolute error was 0.41 eV (46% of the mean size) in rev-vdW-DF2, 0.50 (55%) in r²SCAN+rVV10, 0.35 (39%) in optB88-vdW and 0.16 (18%) in RPBE. On average rev-vdW-DF2 put the 7 from the gas 0.56 eV (77%) too low, the 5 splittings on the surface 0.29 eV (31%) too low and the 3 recombinations 0.28 eV (22%) too high. In rev-vdW-DF2, 29 differences between them of over 0.2 eV (0.87 on average) were 58% off, and 86% had the right sign. So rev-vdW-DF2 missed our pass mark (0.2 eV and 25%, with differences under 50% off and 85% right in sign). RPBE met it. Trends between faces are barely tested. No measured case had a halogen, a precursor or a large ligand, or was on Mo or a silicide.", "A random 162 steps were searched again on PET-MAD alone, about three times as hard and from another seed. In rev-vdW-DF2 its top was over 0.1 eV lower (about 14% of a typical barrier) in 24, and that much higher in 11. Only 10 of the lower ones were converged saddles that lead to the products, and those were at most 0.5 eV lower.", "As a test of the program alone, VASP made r²SCAN+rVV10 single points on the same structures for 1099 steps of smaller fragments without spin. Its barriers differed from our DFT code's by a mean 0.004 eV (0.6% of their mean size), and by at most 0.03."], "outcome": "The top is a saddle that was converged on DFT's forces, with a negative curvature along its mode. DFT relaxations from its two sides gave the structures before and after it. Those could stop at 0.05 eV/Å, so either may be a shelf and no true minimum.", "top_above_the_reactants_eV": {"rev-vdW-DF2": 0.98, "r²SCAN+rVV10": 1.0, "optB88-vdW": 0.89, "RPBE": 0.94, "range": "0.11 eV, 12% of their mean size (0.11 eV without RPBE)"}, "reaction_energy_eV": {"rev-vdW-DF2": 0.32, "r²SCAN+rVV10": 0.49, "optB88-vdW": 0.16, "RPBE": 0.16, "range": "0.33 eV, 117% of their mean size (0.33 eV without RPBE)", "signs": "agree"}, "rates": {"about": "By transition-state theory, at kT/h over the highest in free energy of the top and the two sides, with no tunnelling, diffusion or count of equivalent paths. Where two fragments meet, a constant is per site, and is to be multiplied by both coverages. The adsorbate's atoms vibrate harmonically on a rigid slab, with imaginary modes and those under 50 cm⁻¹ raised to that, which understates the entropy of what is loosely bound.", "°C": [200, 300, 400], "forward": {"rev-vdW-DF2_zero_point_change_to_the_top_eV": -0.07, "rev-vdW-DF2_prefactor_over_the_top_at_300_°C_per_s": "1.3e+13", "log10_rate_constant_per_s": {"rev-vdW-DF2": [3.3, 5.1, 6.4], "r²SCAN+rVV10": [3.1, 4.9, 6.2], "optB88-vdW": [4.3, 5.9, 7.0], "RPBE": [3.8, 5.5, 6.7], "range": [1.2, 1.0, 0.8], "range_without_RPBE": [1.2, 1.0, 0.8]}}, "backward": {"rev-vdW-DF2_zero_point_change_to_the_top_eV": 0.0, "rev-vdW-DF2_prefactor_over_the_top_at_300_°C_per_s": "4.8e+12", "log10_rate_constant_per_s": {"rev-vdW-DF2": [5.7, 6.9, 7.8], "r²SCAN+rVV10": [7.3, 8.2, 8.9], "optB88-vdW": [4.9, 6.3, 7.3], "RPBE": [4.3, 5.8, 6.9], "range": [3.0, 2.4, 2.0], "range_without_RPBE": [2.4, 1.9, 1.6]}}}, "in_rev-vdW-DF2": {"apart": {"CHCHCHCC*": "C to 2 Al and 1 Cu; C to 1 Al and 1 Cu; C to 1 Al; C to 2 Al", "CHCHCH*": "C to 2 Al (×2)", "C2*": "C to 2 Al and 1 Cu (×2)"}, "along_the_path": {"before": {"eV_against_the_top_on_the_structures_mesh": -0.95, "parting_C2–C3_Å": 1.49, "bonded": "C to 2 Al and 1 Cu (×2); C to 1 Al; C to 2 Al"}, "top": {"eV_against_the_top_on_the_structures_mesh": 0.0, "parting_C2–C3_Å": 2.44, "bonded": "C to 2 Al and 1 Cu (×2); C to 1 Al; C to 2 Al"}, "after": {"eV_against_the_top_on_the_structures_mesh": -0.15, "parting_C2–C3_Å": 3.15, "bonded": "C to 2 Al and 1 Cu (×2); C to 1 Al; C to 2 Al"}}, "at_the_top": {"bonds_to_the_slab_Å": {"C1–Al(s)": [2.0, 2.02], "C1–Cu(s)": [2.11], "C2–Al(s)": [2.0, 2.46], "C2–Cu(s)": [2.12], "C3–Al(s)": [1.96], "C7–Al(s)": [2.02, 2.04]}, "own_bonds_Å": {"C1–C2": 1.33, "C3–H4": 1.1, "C3–C5": 1.37, "C5–H6": 1.1, "C5–C7": 1.45, "C7–H8": 1.1}, "bader_charge_e": -4.02, "bader_charges_e": {"C1": -1.24, "C2": -0.89, "C3": -0.67, "H4": 0.01, "C5": -0.02, "H6": 0.01, "C7": -1.23, "H8": -0.0}, "work_function_eV": {"clean": 4.06, "with_it": 4.07}, "d_band_centre_of_the_bonded_atoms_when_clean_eV": -3.8, "largest_move_of_a_slab_atom_Å": 0.51, "wavenumbers_cm-1": "66i 194 222 279 341 378 398 428 448 464 528 637 717 786 932 996 1087 1204 1281 1399 1451 2920 2967 3022", "structure_Å": "C1 0.00 0.00 0.84; C2 -0.51 -1.22 0.98; C3 1.22 -2.53 2.11; H4 0.63 -2.99 2.91; C5 2.23 -1.67 2.48; H6 2.44 -1.54 3.55; C7 3.01 -0.87 1.57; H8 3.78 -0.26 2.08; Cu(s) -0.02 -0.94 -1.06; Al(s) -0.95 1.62 0.13; Al(s) 1.93 0.40 0.39; Al(s) -2.20 -2.03 0.27; Al(s) 0.89 -3.12 0.27; Al(s) 3.88 -1.82 0.02"}}, "run_times": ["a search for a fragment's poses with the learned potential PET-MAD (96 atoms): 515 s on 16 vCPUs (AMD EPYC).", "a search for a step's saddles with the learned potential PET-MAD (96 atoms): 869 s on 16 vCPUs (AMD EPYC).", "rev-vdW-DF2 search for a saddle and its ends in our DFT code, with the learned potential PET-MAD choosing the steps (96 atoms): 865 s on 16 vCPUs (AMD EPYC).", "rev-vdW-DF2 relaxation of a slab in our DFT code (88 atoms): 45 s on 16 vCPUs (AMD EPYC).", "rev-vdW-DF2 single point on a slab in our DFT code, with a search for lower electronic states, 3 runs (88 to 96 atoms): 29 to 243 s each on 16 vCPUs (AMD EPYC).", "r²SCAN+rVV10 single point on a slab in our DFT code, with a search for lower electronic states, 2 runs (88 to 96 atoms): 112 to 133 s each on 16 vCPUs (AMD EPYC).", "optB88-vdW single point on a slab in our DFT code, with a search for lower electronic states, 2 runs (88 to 96 atoms): 32 to 137 s each on 16 vCPUs (AMD EPYC, Intel Xeon).", "RPBE single point on a slab in our DFT code, with a search for lower electronic states, 2 runs (88 to 96 atoms): 34 to 108 s each on 16 vCPUs (AMD EPYC, Intel Xeon).", "searches for saddles and their ends with a learned potential, and not DFT (96 atoms): 24 s on one shared H100.", "rev-vdW-DF2 force constants of an adsorbate by finite differences in our DFT code, 2 runs (96 atoms): 1,025 to 1,727 s each on 16 vCPUs (Intel Xeon)."]}